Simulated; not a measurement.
{"formula": "Ir6GaAl5", "space_group": "Cmmm", "property": "plasma frequency and Fermi velocity", "method": {"name": "r²SCAN", "program": "The DFT code and BoltzTraP2 26.3.1", "known_error": "In our tests on 28 metals, its plasma frequencies missed the measured ones by 13% in the median and were mostly too high, most of all in the magnets Fe and FeSn, at 1.7 and 2.6 times the measured."}, "notes": ["BoltzTraP2 interpolated the bands from 15176 irreducible k-points. The sums over the Fermi surface are at 300 K, without spin–orbit coupling. The plasma frequency is Drude's, unscreened. All electrons are taken to have one mean free path λ, which isn't calculated. Correlations that make electrons heavier are left out."], "values": {"plasma_frequency_eV": 4.36, "rms_fermi_velocity_1e5_m_per_s": 7.11, "resistivity_times_mean_free_path_1e-16_ohm_m2": 23.3, "lowest_plasma_frequency_eV": 4.34, "highest_plasma_frequency_eV": 4.39, "resistivity_times_mean_free_path_along_best_axis_1e-16_ohm_m2": 23.1, "resistivity_times_mean_free_path_along_worst_axis_1e-16_ohm_m2": 23.6}, "structure": {"cell": {"a": 4.24, "b": 12.721, "c": 5.996}, "sites": [["Ir", "4k", 0, 0, 0.251], ["Ir", "8n", 0, 0.333, 0.2506], ["Ga", "2b", 0.5, 0, 0], ["Al", "2c", 0.5, 0, 0.5], ["Al", "4i", 0, 0.1675, 0], ["Al", "4j", 0, 0.1669, 0.5]], "relaxed_in": "r²SCAN", "starting_structure": "a calculated one from the Alexandria database"}, "ground_state": {"method": "r²SCAN", "program": "dft", "energy_above_hull_meV_per_atom": 5, "magnetic_order": "none"}, "notes_on_the_results": {"notes": ["The plasma frequency is 4.39 eV along a, 4.35 along b and 4.34 along c, with a root mean square of 4.36. On their own k-mesh, these sums have 0.19 states per eV and atom at the Fermi level.", "The resistivity times λ is 23.1 × 10⁻¹⁶ Ω m² along a, 23.2 along c and 23.6 along b, with a harmonic mean of 23.3.", "The remaining notes are on the crystal's structure and ground state.", "The crystal's relaxation began in space group P2/m with 12 atoms in the primitive cell, and ended within 0.03 Å of the higher symmetry of space group Cmmm."]}, "run_times": {"this_property": ["r²SCAN single point with band energies, 31 runs (12 atoms, 270 k-points): from 10 s (bands at 138 k-points) to 34 s (bands at 1,167 k-points) on 16 vCPUs (AMD EPYC), summing to 11 min.", "BoltzTraP2, band interpolation and Boltzmann transport, 4 runs (12 atoms): from 10 s (9 bands, 138 irreducible k-points) to 38 s (9 bands, 2,648 irreducible k-points) on 4 vCPUs (AMD EPYC), summing to 81 s.", "BoltzTraP2, band interpolation and Boltzmann transport, 2 runs (12 atoms, 9 bands): 4.5 min (7,403 irreducible k-points) and 13 min (15,176 irreducible k-points) on 32 vCPUs (AMD EPYC).", "Together these used 12 vCPU-hours."]}}